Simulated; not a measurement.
{"formula": "Ge7Si25", "space_group": "P1", "property": "point defect", "of": {"defect": "C on Ge's site", "site": ["Ge", "1a", 0.8729, 0.3722, 0.751]}, "method": {"name": "r²SCAN supercell at one k-point, searched from several starting structures in PBEsol, corrected for its size, and set against HSE06's band edges", "program": "VASP 6.6.1, with our DFT code for the band edges and the permittivity, and pydefect 0.10.1 for the correction", "known_error": "This sort of defect wasn't checked systematically, but donors' levels deeper than 0.1 eV were 0.4 eV from measured ones on average, and anion vacancies' 0.6 eV; formation energies were 0.5 eV off for Schottky and Frenkel pairs, nearly all in halides, and a like calculation of neutral oxygen vacancies was 0.8 eV off."}, "notes": ["An electron that might trap itself beside it wasn't sought. Only the nearest neighbours are listed, so longer bonds may be left out."], "structure": {"cell": {"a": 6.721, "b": 6.722, "c": 15.523, "alpha": 90, "beta": 90, "gamma": 70.53}, "sites": [["Ge", "1a", 0, 0, 0], ["Ge", "1a", 0.0003, 0.5004, 0.1248], ["Ge", "1a", 0.3725, 0.873, 0.7513], ["Ge", "1a", 0.3789, 0.8723, 0.2521], ["Ge", "1a", 0.8712, 0.3775, 0.2544], ["Ge", "1a", 0.8729, 0.3722, 0.751], ["Ge", "1a", 0.9951, 0.9949, 0.2534], ["Si", "1a", -0.0001, 0.4999, 0.3804], ["Si", "1a", -0.0005, 0.4994, 0.625], ["Si", "1a", -0.0003, 0.4998, 0.8767], ["Si", "1a", 0.3733, 0.3736, 0.3782], ["Si", "1a", 0.373, 0.3732, 0.6259], ["Si", "1a", 0.3732, 0.3735, 0.8771], ["Si", "1a", 0.3729, 0.8734, 0.5022], ["Si", "1a", 0.3786, 0.8727, 0.0012], ["Si", "1a", 0.3792, 0.3729, 0.1258], ["Si", "1a", 0.4953, 0.4953, 0.2525], ["Si", "1a", 0.4949, 0.4948, 0.7514], ["Si", "1a", 0.5003, 0.0002, 0.1249], ["Si", "1a", 0.4998, -0.0002, 0.3795], ["Si", "1a", 0.4995, -0.0004, 0.625], ["Si", "1a", 0.4999, -0.0003, 0.8775], ["Si", "1a", 0.5, 0.4998, 0.0009], ["Si", "1a", 0.4995, 0.4995, 0.5021], ["Si", "1a", 0.8705, 0.8768, 0.1257], ["Si", "1a", 0.8716, 0.3773, 0.9991], ["Si", "1a", 0.8722, 0.8719, 0.3808], ["Si", "1a", 0.8722, 0.8718, 0.8747], ["Si", "1a", 0.8733, 0.3726, 0.5026], ["Si", "1a", 0.8728, 0.8726, 0.6259], ["Si", "1a", 0.9948, 0.9947, 0.7506], ["Si", "1a", 0.9995, 0.9994, 0.503]], "relaxed_in": "r²SCAN", "starting_structure": "a calculated one from the Open Quantum Materials Database"}, "values": {"host_band_gap_eV": 1.06, "stable_charges": [0], "transition_levels": [], "formation_energy_with_fermi_level_at_valence_band_top_eV": {"0": 2.12}, "formation_energy_with_fermi_level_in_mid_gap_eV": 2.12, "growth_for_these_energies": {"favours_the_defect": "most", "chemical_potentials_from_elements_at_0_K_eV": {"C": -0.6, "Ge": 0.0}, "in_equilibrium_with": ["the phases into which the crystal would decompose, in its place", "elemental Si", "solid SiC from the Materials Project"]}}, "ground_state": {"method": "r²SCAN", "program": "our DFT code", "energy_above_hull_meV_per_atom": 6, "magnetic_order": "none"}, "notes_on_the_results": {"notes": ["Charges from +2 to −2 were calculated, in a supercell of 96 atoms whose images lie 11.0 Å apart. There, at one mean-value k-point, away from Γ, VASP relaxed 14 defect structures with PBEsol, and then, with r²SCAN, the best at each charge that the defect held. A relaxation stops, often at its first step in the second functional, once it is predicted to gain under 4 meV more in the first or 8 meV in the second, and that gain is counted. One that runs out of steps may have up to 50 meV left. The size correction (after Kumagai and Oba) uses a static permittivity of 12.3. Of three sites it is on the one that is lowest at a charge of 0, by 0.14 and 0.21 eV in PBEsol. Its other charges were started only there, and on another site its levels may differ. Of the seven sites that Ge has, only three were calculated.", "Aligned by the mean electrostatic potential, HSE06's valence-band top lies 0.23 eV below r²SCAN's, and its conduction-band bottom 0.11 eV above r²SCAN's, whose gap is 0.72 eV with the supercell's settings. Unless it is said below, a deep level stays put while those edges move, so its depth changes by that edge's shift.", "The defect is neutral at every Fermi level, with no level in the gap.", "At a charge of 0, it has 4 Si at 2.01 Å, where Ge had 4 Si at 2.40 Å.", "These energies put the crystal 6 meV per atom above its competing phases of other formulas, which is within the functional's error, so it is taken as level with them, which narrows the chemical potentials' range or fixes them.", "The remaining notes are on the crystal's structure and ground state.", "At its size, the gap in r²SCAN is typically 20 to 40% too narrow, by our tests, and can be under half the real one."]}, "run_times": {"this_property": ["Our DFT code, r²SCAN single point (32 atoms, 18 k-points): 12 s on 16 vCPUs (AMD EPYC).", "Our DFT code, HSE06 single point with band energies (32 atoms, 18 k-points, bands at 4 k-points): 5.1 min on 32 vCPUs (AMD EPYC).", "Our DFT code, r²SCAN single point with band energies (32 atoms, 40 k-points, bands at 4 k-points): 24 s on 16 vCPUs (AMD EPYC).", "Our DFT code, r²SCAN DFPT Γ-point phonons, permittivity and Born charges with their ground state (32 atoms, 32 k-points, 147-point k-mesh for the density and further k-points of its own for the field's response): 22 min on 16 vCPUs (AMD EPYC).", "pydefect, finite-size charge corrections, 11 runs: 3 to 4 s each on 4 vCPUs (AMD EPYC), summing to 34 s.", "Its runs, timed or not, include those on the perfect crystal, and any on an element, but not those behind its hull of competing phases."]}}